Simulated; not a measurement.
{"formula": "LaMoAsO", "space_group": "P4/nmm", "property": "relaxed structure and formation energy", "method": {"name": "r²SCAN", "program": "dft", "known_error": "On compounds other than oxides and halides in our tests, it missed measured formation enthalpies by 0.06 eV per atom and volumes by 1.6% on average. Its competing phases and elements may have used any of our builds. Put on one zero, their energies agreed within 0.13 meV per atom in nine of ten, but about one magnetic run in fifty ended in another state."}, "notes": ["A learned potential took the relaxation's first steps, and DFT finished it. No distortion of lower symmetry was looked for, except any that an order of spins or orbitals brings, so the crystal may be unstable against one.", "The hull is built from a list of measured and predicted phases of these elements, in the same method. Most of those were relaxed by a learned potential and then loosely by DFT, which in a few left the potential's cell as it was.", "In our tests the cohesive energies of 22 transition metals missed by 0.4 eV per atom on average, and a compound carries its elements' errors in proportion.", "The states at the Fermi level are averaged over about 0.1 eV.", "Our list of phases has no other structure of this formula, so none was compared."], "values": {"formation_energy_eV_per_atom": -1.972, "energy_above_hull_meV_per_atom": 0, "cohesive_energy_eV_per_atom": 5.79, "band_gap_eV": 0.0, "states_at_fermi_level_per_eV_per_atom": 0.33, "unenhanced_sommerfeld_coefficient_mJ_per_K2_per_mol_of_atoms": 0.79, "density_g_per_cm3": 7.2, "volume_Å3_per_atom": 18.78, "magnetic_order": "none", "dimensions_of_bonding": 3, "is_polar": false, "nearest_neighbours_Å": {"La–O": 2.36, "Mo–As": 2.6}, "neighbours": {"La": "4 O at 2.36 Å and 4 As at 3.34 Å [LaO₄As₄ square antiprism]", "Mo": "4 As at 2.60 Å and 4 Mo at 2.81 Å [MoAs₄ tetrahedron, angles 100 to 115°]", "As": "4 Mo at 2.60 Å and 4 La at 3.34 Å", "O": "4 La at 2.36 Å"}, "shortest_distances_of_other_pairs_Å": {"La–La": 3.79}, "lowest_mixture_of_other_formulas": [{"formula": "La2O3", "space_group": "P-3m1", "share_of_atoms": 0.417, "formation_energy_eV_per_atom": -3.683, "structure_is_from": "the Materials Project"}, {"formula": "Mo5As4", "space_group": "I4/m", "share_of_atoms": 0.375, "formation_energy_eV_per_atom": -0.315, "structure_is_from": "the Materials Project"}, {"formula": "LaAs", "space_group": "Fm-3m", "share_of_atoms": 0.167, "formation_energy_eV_per_atom": -1.838, "structure_is_from": "the Materials Project"}, {"formula": "Mo", "share_of_atoms": 0.042}], "energy_above_that_mixture_meV_per_atom": -13}, "structure": {"origin_choice": 2, "cell": {"a": 3.974, "c": 9.513}, "sites": [["La", "2c", 0.25, 0.25, 0.3666], ["Mo", "2a", 0.75, 0.25, 0], ["As", "2c", 0.25, 0.25, 0.824], ["O", "2b", 0.75, 0.25, 0.5]], "relaxed_in": "r²SCAN", "before_relaxation": {"source": "a calculated one from the Open Quantum Materials Database", "space_group": "P4/nmm", "origin_choice": 2, "cell": {"a": 3.987, "c": 9.427}, "sites": [["La", "2c", 0.25, 0.25, 0.3662], ["Mo", "2a", 0.75, 0.25, 0], ["As", "2c", 0.25, 0.25, 0.822], ["O", "2b", 0.75, 0.25, 0.5]]}}, "notes_on_the_results": {"notes": ["Through its 4 As and 4 O, La shares faces with 4 La, edges with 4 La and 4 Mo, and corners with 4 La and 8 Mo. Through its 4 As, Mo shares edges with 4 La and 4 Mo, and corners with 8 La and 4 Mo (Mo–As–Mo 100°).", "The formation energy is relative to double hcp La, bcc Mo, black As (not its usual form) and O₂ molecules.", "The relaxed crystal is itself among the listed phases, one from our own calculations.", "Weak moments appear on a coarse mesh of k-points, but not on the finest."]}, "run_times": {"relaxation_and_ground_state": ["The learned potential PET-MAD, first guess at the structure, which DFT may not use (8 atoms): 14 s on 4 vCPUs (AMD EPYC).", "r²SCAN single point, 12 runs: from 8 s (8 atoms, 256 k-points, light settings) to 31 s (8 atoms, 648 k-points, spin-polarised) on 4 vCPUs (AMD EPYC), summing to 4.1 min.", "r²SCAN single point, 6 runs (16 atoms, spin-polarised): from 10 s (128 k-points, light settings) to 18 s (324 k-points) on 16 vCPUs (AMD EPYC), summing to 83 s.", "r²SCAN relaxation (8 atoms, 256 k-points, 6 steps): 17 s on 4 vCPUs (AMD EPYC).", "r²SCAN single point with band energies (8 atoms, 294 k-points, bands at 156 k-points): 12 s on 4 vCPUs (AMD EPYC).", "Together these used 41 vCPU-minutes."]}}